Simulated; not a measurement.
{"material": "amorphous SiO₂/largely crystalline HfO₂ with an oxide layer of 75% Tm and 25% C", "family": "dipole layers between amorphous silica and largely crystalline hafnia", "design": {"dopant": "Tm", "codopant": "C", "share": 25}, "added_cations_1e14_per_cm2": {"C": 1.81, "Tm": 5.44}, "method": "Learned potentials made this structure. NEP89 quenched the two films, and PET-MAD relaxed them, and then, with every mass set to 25 u, melted the middle of the stack at 5000 K, held it at 3200 K for 4.5 ps, cooled it to 1400 K in 9 ps and then to 100 K, and relaxed it. r²SCAN in our DFT code at 500 eV (PAW, Γ point, dipole correction) then relaxed it for up to 12 steps, towards 0.12 eV/Å. Atoms tagged 0 stayed where the potentials put them, and those tagged 2 moved as one body. The undoped stacks' and crystalline oxides' values were calculated beforehand in our DFT code, with the same PAW files. A threshold shift is the vacuum step of a blank, which is the same stack with a layer of HfO₂, less this stack's. The learned potential is poor for open 4f shells, so it melted Lu in place of Tm, and only the DFT relaxation tells the two apart. There Tm is trivalent, with its 4f electrons held in the core, so their levels are left out of the gap. In trials with C alone, no chain of bonds joined the silica to the hafnia in 12 of 16 cells. The shift of such a cell is that of two separate faces with the oxide between them, and not of a bonded gate stack. About half of the carbon was free CO₂.", "check_against_measurements": "This method missed its check: for six elements, differences between mean shifts were 0.32 V off, where 0.25 was allowed and predicting no change gives 0.44. That supports a large change's direction, and not its size. The other quantities are unchecked. No measured shift was compared for C. No measured shift was compared for Tm.", "limits": "There is no silicon channel, gate metal or fixed charge, and the layer was put at the interface by hand. The potentials have no explicit long-range electrostatics. PET-MAD's energies favour large dipoles more than r²SCAN's do, so it probably exaggerates differences between layers. The slab's free faces can set its gap. The melt's height is fixed by an assumed volume for each oxide, which the added thickness mostly repeats.", "note": "This is one small glass. Its step scatters from glass to glass by 0.6 to 1.2 V, depending on the layer, so only the mean of many is a prediction. A state's shares are as our DFT code divides it among the atoms, and another division would give other shares.", "caution": "Some of these results are doubtful; see the notes after them.", "zero_of_the_shifts": "The blank only adds HfO₂ to HfO₂, which should shift nothing, yet its vacuum step lies 0.26 ± 0.05 V from that of the stack with no layer, for an unknown cause. So the zero of these shifts is unsure by about that much, and those from the blank were mostly more negative than the measured ones.", "threshold_shift_of_all_cells_V": {"mean": -0.318, "standard_error": 0.092, "cells": 124, "mean_from_the_stack_with_no_layer": -0.047}, "r2SCAN": {"vacuum_step_hafnia_less_silica_eV": -2.1, "slab_gap_eV": 3.894, "highest_filled_state_shares": {"O": 0.95, "Si": 0.03, "Hf": 0.0, "Tm": 0.01, "C": 0.0}, "lowest_empty_state_shares": {"O": 0.45, "Si": 0.01, "Hf": 0.53, "Tm": 0.02, "C": 0.0}, "threshold_shift_V": 1.352, "largest_force_left_eV_per_angstrom": 0.545, "dopants": {"C": {"effective_coordination_number": 2.5, "oxygen_bond_angstrom": 1.224, "share_of_its_oxygens_on_Si": 0.0, "share_of_its_oxygens_on_Hf": 0.0}, "Tm": {"effective_coordination_number": 5.65, "oxygen_bond_angstrom": 2.241, "share_of_its_oxygens_on_Si": 0.36, "share_of_its_oxygens_on_Hf": 0.52}}, "Si_O_Si_bridges": 43, "oxygens_on_one_Si": 10, "O_O_bonds": 0}, "structure_from_the_learned_potentials": {"cell_angstrom": [10.5, 10.5, 29.0], "elements": "O Si Si O Si Si O O O O O O O O Si Si O Si O O Si O Si O O O O O O O O O Si Si Si Si O Si O O O O O O O O O Si Si Si O O Si O Si Si Si O O Si O Si O O O O O O O O Si O O O O Hf O Hf Hf O O Hf O O Hf O O O O O O O O O Hf O O O O Hf Hf O Hf Hf Hf O O Hf O Hf O O Hf Hf Hf O Hf O Hf Hf O Hf O O O O O O O O O O O O Hf O O Hf O O Hf Hf O O O O Tm Tm O O C Tm O C O O O Tm O Tm O Tm O O O", "tags": "001111010100100111101010100001111000001110011111100001000101111000001001212112212111211222221112121212211222212222211212111111122121111222211212111111111111111111111", "positions_angstrom": [[3.792, 8.636, 7.538], [7.759, 6.128, 5.805], [9.767, 0.998, 9.255], [6.503, 8.48, 11.953], [10.418, 8.729, 8.745], [1.549, 10.142, 10.577], [2.529, 9.743, 5.609], [4.09, 5.082, 9.712], [0.84, 8.974, 7.412], [9.654, 7.332, 8.862], [9.82, 1.981, 7.941], [0.315, 0.647, 5.921], [0.834, 8.782, 10.096], [5.934, 2.507, 5.515], [5.158, 8.145, 8.279], [5.774, 9.684, 16.313], [8.394, 3.523, 11.723], [3.228, 1.086, 9.009], [7.475, 3.783, 15.485], [5.305, 6.587, 7.897], [1.212, 1.158, 13.136], [7.894, 6.068, 7.416], [4.78, 5.188, 11.17], [7.062, 10.428, 5.469], [6.656, 3.009, 9.603], [6.581, 5.103, 5.357], [7.075, 1.338, 7.667], [5.059, 8.904, 5.232], [7.426, 7.683, 5.396], [4.965, 8.241, 9.869], [4.136, 9.162, 12.381], [8.834, 1.363, 10.532], [7.526, 4.096, 10.456], [0.003, 4.905, 5.944], [1.467, 10.311, 6.694], [2.9, 5.617, 5.738], [6.392, 8.9, 7.537], [5.436, 4.038, 5.822], [6.175, 0.504, 10.116], [4.45, 6.598, 11.867], [0.731, 0.925, 9.975], [0.161, 3.307, 5.791], [8.515, 2.015, 5.618], [6.395, 5.083, 11.077], [1.531, 10.313, 12.18], [4.696, 1.649, 12.693], [3.31, 2.211, 10.252], [8.784, 1.971, 12.067], [6.123, 1.577, 8.951], [7.073, 1.446, 6.048], [10.377, 5.223, 7.543], [4.625, 1.343, 8.246], [3.629, 8.592, 5.902], [8.624, 4.942, 9.6], [6.535, 8.962, 5.898], [9.963, 1.967, 6.321], [4.356, 5.309, 8.162], [4.096, 4.036, 12.058], [9.2, 5.596, 5.223], [3.566, 2.505, 11.861], [3.02, 10.241, 9.917], [5.028, 8.076, 11.512], [9.387, 9.99, 8.769], [1.372, 5.433, 5.27], [4.016, 4.548, 5.151], [2.956, 5.472, 7.364], [5.168, 4.098, 7.438], [2.117, 0.875, 7.768], [4.379, 8.911, 15.833], [3.246, 7.139, 5.33], [9.157, 5.873, 8.396], [7.524, 1.427, 12.952], [4.274, 7.467, 23.849], [9.791, 6.615, 17.977], [0.777, 10.281, 23.804], [5.959, 10.475, 19.732], [4.262, 9.209, 20.2], [0.776, 3.661, 22.314], [4.277, 8.913, 22.327], [9.233, 4.044, 18.146], [6.028, 5.076, 21.832], [2.524, 5.321, 19.673], [4.429, 6.532, 19.429], [7.684, 6.479, 19.526], [4.276, 3.66, 22.316], [5.855, 0.583, 15.525], [9.366, 1.466, 18.107], [6.028, 10.326, 21.842], [0.776, 5.026, 23.789], [7.774, 10.28, 23.803], [7.778, 5.027, 23.789], [2.526, 5.075, 21.833], [7.762, 3.958, 20.221], [2.4, 9.138, 18.147], [2.554, 0.069, 19.695], [7.774, 2.223, 23.845], [2.872, 4.05, 18.137], [7.774, 7.467, 23.848], [0.977, 8.235, 14.106], [6.025, 6.322, 23.419], [8.073, 7.917, 17.967], [4.274, 2.221, 23.847], [0.776, 8.914, 22.329], [6.092, 4.989, 16.364], [7.788, 2.566, 18.669], [2.527, 2.546, 22.032], [9.526, 7.8, 22.037], [7.776, 8.914, 22.328], [9.525, 10.326, 21.847], [6.032, 5.382, 19.829], [6.025, 7.8, 22.036], [2.525, 10.327, 21.845], [9.525, 6.321, 23.419], [9.524, 1.079, 23.428], [2.526, 6.322, 23.419], [0.776, 9.159, 20.222], [9.546, 5.319, 19.683], [0.776, 2.223, 23.844], [9.548, 0.088, 19.652], [6.025, 1.075, 23.426], [2.26, 6.586, 17.933], [0.796, 7.918, 18.625], [4.637, 3.783, 15.523], [6.048, 1.558, 18.256], [0.791, 6.484, 20.055], [7.788, 1.182, 20.109], [0.787, 1.121, 19.811], [9.525, 2.548, 22.034], [4.28, 10.279, 23.801], [7.211, 8.926, 16.434], [4.277, 5.026, 23.789], [4.588, 6.31, 16.681], [9.711, 9.15, 18.127], [4.28, 1.248, 20.118], [3.985, 7.87, 17.826], [9.527, 5.075, 21.832], [6.024, 2.547, 22.033], [7.775, 3.662, 22.314], [2.526, 7.801, 22.037], [4.306, 3.994, 20.212], [4.297, 2.587, 18.64], [2.526, 1.077, 23.427], [6.051, 4.13, 18.188], [0.776, 7.467, 23.848], [7.574, 6.286, 16.747], [8.273, 6.911, 13.699], [2.738, 4.947, 16.138], [2.892, 9.277, 14.134], [0.208, 6.427, 15.148], [10.168, 1.666, 12.879], [1.165, 7.141, 14.712], [6.041, 2.346, 14.479], [2.729, 1.463, 18.125], [8.495, 8.028, 13.472], [0.822, 3.96, 16.362], [5.401, 9.477, 17.968], [8.753, 9.144, 13.29], [6.102, 0.05, 12.056], [1.775, 0.563, 14.511], [0.812, 2.672, 18.134], [2.136, 2.398, 12.615], [9.427, 5.035, 16.201], [0.804, 3.992, 19.982], [2.407, 6.787, 14.921], [7.652, 9.149, 19.789]]}, "structure_after_r2SCAN": {"cell_angstrom": [10.5, 10.5, 29.0], "elements": "O Si Si O Si Si O O O O O O O O Si Si O Si O O Si O Si O O O O O O O O O Si Si Si Si O Si O O O O O O O O O Si Si Si O O Si O Si Si Si O O Si O Si O O O O O O O O Si O O O O Hf O Hf Hf O O Hf O O Hf O O O O O O O O O Hf O O O O Hf Hf O Hf Hf Hf O O Hf O Hf O O Hf Hf Hf O Hf O Hf Hf O Hf O O O O O O O O O O O O Hf O O Hf O O Hf Hf O O O O Tm Tm O O C Tm O C O O O Tm O Tm O Tm O O O", "tags": "001111010100100111101010100001111000001110011111100001000101111000001001212112212111211222221112121212211222212222211212111111122121111222211212111111111111111111111", "positions_angstrom": [[3.792, 8.636, 7.538], [7.759, 6.128, 5.805], [9.735, 0.997, 9.223], [6.314, 8.302, 12.033], [10.428, 8.726, 8.754], [1.54, 10.198, 10.555], [2.529, 9.743, 5.609], [4.022, 5.043, 9.693], [0.84, 8.974, 7.412], [9.669, 7.323, 8.892], [9.82, 1.981, 7.941], [0.315, 0.647, 5.921], [0.862, 8.809, 10.102], [5.934, 2.507, 5.515], [5.158, 8.145, 8.279], [5.749, 9.463, 15.429], [8.262, 3.596, 11.722], [3.212, 1.127, 8.959], [7.24, 3.733, 14.81], [5.305, 6.587, 7.897], [1.069, 1.388, 13.031], [7.894, 6.068, 7.416], [4.769, 5.142, 11.106], [7.062, 10.428, 5.469], [6.576, 3.014, 9.611], [6.581, 5.103, 5.357], [7.075, 1.338, 7.667], [5.059, 8.904, 5.232], [7.426, 7.683, 5.396], [4.913, 8.176, 9.87], [3.93, 9.071, 12.222], [8.768, 1.473, 10.416], [7.472, 4.13, 10.39], [0.003, 4.905, 5.944], [1.467, 10.311, 6.694], [2.9, 5.617, 5.738], [6.392, 8.9, 7.537], [5.436, 4.038, 5.822], [6.194, 0.455, 10.093], [4.312, 6.472, 11.87], [0.68, 0.937, 9.957], [0.161, 3.307, 5.791], [8.515, 2.015, 5.618], [6.376, 5.2, 10.944], [1.493, 10.489, 12.15], [4.398, 1.455, 12.42], [3.15, 2.348, 10.077], [8.642, 2.025, 11.943], [6.121, 1.546, 8.953], [7.073, 1.446, 6.048], [10.377, 5.223, 7.543], [4.625, 1.343, 8.246], [3.629, 8.592, 5.902], [8.636, 4.901, 9.567], [6.535, 8.962, 5.898], [9.963, 1.967, 6.321], [4.356, 5.309, 8.162], [4.27, 3.888, 11.999], [9.2, 5.596, 5.223], [3.432, 2.508, 11.671], [3.022, 10.329, 9.933], [4.861, 7.959, 11.499], [9.376, 9.97, 8.787], [1.372, 5.433, 5.27], [4.016, 4.548, 5.151], [2.956, 5.472, 7.364], [5.168, 4.098, 7.438], [2.117, 0.875, 7.768], [4.225, 8.867, 15.31], [3.246, 7.139, 5.33], [9.157, 5.873, 8.396], [7.374, 1.401, 12.72], [4.036, 7.478, 22.846], [9.536, 6.649, 17.023], [0.538, 10.292, 22.802], [5.81, 10.562, 18.745], [4.023, 9.186, 19.063], [0.538, 3.673, 21.312], [4.038, 8.924, 21.324], [9.02, 4.081, 17.152], [5.79, 5.088, 20.83], [2.239, 5.345, 18.741], [4.069, 6.524, 18.756], [7.382, 6.514, 18.551], [4.037, 3.672, 21.314], [5.659, 0.298, 14.552], [9.112, 1.487, 17.13], [5.79, 10.338, 20.84], [0.537, 5.038, 22.786], [7.535, 10.292, 22.801], [7.54, 5.039, 22.787], [2.288, 5.086, 20.831], [7.549, 3.979, 19.229], [2.142, 9.207, 17.16], [2.3, 0.148, 18.686], [7.535, 2.234, 22.842], [2.518, 4.079, 17.21], [7.535, 7.479, 22.845], [0.682, 8.457, 13.992], [5.786, 6.334, 22.416], [7.792, 7.953, 17.024], [4.035, 2.232, 22.845], [0.538, 8.926, 21.327], [5.835, 5.099, 15.503], [7.548, 2.644, 17.609], [2.288, 2.558, 21.029], [9.288, 7.811, 21.035], [7.537, 8.925, 21.325], [9.286, 10.338, 20.845], [5.745, 5.414, 18.863], [5.786, 7.811, 21.034], [2.287, 10.339, 20.842], [9.287, 6.333, 22.417], [9.286, 1.091, 22.426], [2.287, 6.334, 22.416], [0.539, 9.192, 19.231], [9.285, 5.338, 18.704], [0.537, 2.234, 22.841], [9.281, 0.116, 18.688], [5.787, 1.087, 22.423], [2.056, 6.657, 17.046], [0.524, 7.955, 17.655], [4.334, 3.663, 15.085], [5.826, 1.565, 17.121], [0.519, 6.524, 19.093], [7.502, 1.255, 19.075], [0.544, 1.151, 18.84], [9.286, 2.559, 21.031], [4.041, 10.29, 22.798], [7.182, 8.773, 15.274], [4.038, 5.038, 22.787], [4.467, 6.36, 16.131], [9.416, 9.188, 17.184], [4.109, 1.242, 19.016], [3.79, 7.975, 17.225], [9.288, 5.086, 20.829], [5.785, 2.559, 21.03], [7.536, 3.673, 21.312], [2.288, 7.812, 21.034], [4.069, 3.946, 19.198], [4.059, 2.661, 17.527], [2.287, 1.089, 22.424], [5.875, 4.158, 17.279], [0.537, 7.478, 22.846], [7.377, 6.277, 15.824], [8.597, 6.916, 13.153], [2.352, 5.066, 15.302], [2.658, 9.509, 13.888], [0.441, 6.268, 14.513], [10.02, 1.798, 12.774], [1.149, 7.296, 14.204], [5.758, 2.317, 14.006], [2.487, 1.505, 17.14], [8.66, 8.024, 12.802], [0.546, 3.903, 15.381], [5.751, 9.201, 17.141], [8.795, 9.119, 12.431], [5.962, -0.117, 12.045], [1.574, 0.858, 14.438], [0.554, 2.657, 17.136], [1.997, 2.6, 12.426], [9.184, 5.062, 15.225], [0.509, 4.011, 19.034], [2.438, 7.126, 14.179], [7.544, 9.201, 19.061]]}, "notes_on_the_results": {"known_limit": "Where our DFT code holds a lanthanide's 4f shell in the core, it uses pslibrary's PAW files with an added f projector. That projector was set by agreement with VASP, so a repeat in VASP isn't wholly independent. "}, "run_times": ["melt and quench of 2 cells with the learned potential PET-MAD, 64 runs (165 atoms): 2,733 to 6,020 s each on 4 vCPUs (AMD EPYC).", "r²SCAN relaxation in our DFT code, 126 runs (165 atoms): 150 to 1,183 s each on 16 vCPUs (AMD EPYC, Intel Xeon).", "HSE06 single point in our DFT code, 4 runs (165 atoms): 540 to 1,807 s each on 16 vCPUs (AMD EPYC, Intel Xeon)."]}